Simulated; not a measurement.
{"formula": "Tl2CdUBr8", "space_group": "P2/m", "property": "orbital make-up of the electronic states", "method": {"name": "r²SCAN+U (U = 1 eV on uranium), with Löwdin's projections of the states", "program": "dft", "known_error": "We haven't tested it with a U on an f shell, and without a U another choice of orbitals often changes a share by 10 to 60% of itself, and typically moves a centre by 0.1 eV, or by 0.3 for an early metal's d and 0.7 for a metal's p."}, "notes": ["The DFT code projects the states on free atoms' orbitals, made orthogonal by Löwdin's method, and our own script averages over energy, so counts and shares are approximate.", "A shell's centre is the mean energy of the middle 80% of its filled states, over all its element's atoms, and its marks are the means around their 10% and 90% points. Its count includes its share of the bonds, so a formally empty shell has one too.", "In our tests against measurement (in arXiv:1505.05245 and arXiv:2007.11150), r²SCAN put the d states of Zn and Cd 1.6 to 3.2 eV too high.", "Energies are from the valence-band top, and states are counted down to −12 eV, or −17 for Tl 6s, Tl 6p, Cd 4d, U 6d and Br 4p. A shell may have gaps between its marks, so its centre is a mean and needn't be a level. Weight in a distant band can pull a mark far out, and the centre too.", "The U lowers the filled states of the shell that it acts on and raises the empty ones, so these figures depend on its size.", "In reality the 5f states of U are much changed by spin–orbit coupling and by correlation, which are left out, so their figures are only a rough guide.", "The shares of the highest filled and the lowest empty state are means over any states that are degenerate with them. Those within 0.3 eV can differ, since a flatter band nearby can outweigh that state.", "The rest of the states lies in shells that aren't named, such as most elements' outer s, or in no orbital, as between the atoms. Most metals' empty p shells aren't projected on, so their neighbours' counts and shares take in part of that weight.", "The d shell of U is wide enough to take in part of the neighbours' states, so its weight in the filled states can be too high.", "These states are calculated without spin–orbit coupling, which would split Br 4p and Tl 6p.", "The remaining notes are on the crystal's structure and ground state.", "The ground state's moments on uranium are the spins alone, without the orbital moments that spin–orbit coupling brings. The real moments on uranium, and their order, may be quite different, or they may vanish.", "In our tests on UO₂, CeO₂ and CeF₃, the gap in r²SCAN+U was about 1 to 3 eV too narrow (against the measured gaps in Chen and Kaltsoyannis, J. Phys. Chem. C 126, 11426, 2022; Lukens et al., Chemical Science, 2023; and Itoh et al., Journal of Luminescence, 2009).", "r²SCAN+U can choose the wrong magnetic order, or give one to a crystal that really has none."], "caution": "The crystal's structure or ground state is in some doubt; see the notes after the results.", "values": {"filled_shells": {"Tl 6s": {"electrons_per_atom": 2.0, "centre_eV": -3.56, "lower_mark_eV": -4.7, "upper_mark_eV": -0.4}, "Tl 6p": {"electrons_per_atom": 0.8, "centre_eV": null, "lower_mark_eV": null, "upper_mark_eV": -1.1}, "Cd 4d": {"electrons_per_atom": 10.0, "centre_eV": -7.62, "lower_mark_eV": -7.7, "upper_mark_eV": -7.6}, "U 6d": {"electrons_per_atom": 2.2, "centre_eV": null, "lower_mark_eV": null, "upper_mark_eV": -1.7}, "U 5f": {"electrons_per_atom": 2.8, "centre_eV": -0.78, "lower_mark_eV": -1.9, "upper_mark_eV": -0.1}, "Br 4p": {"electrons_per_atom": 5.4, "centre_eV": -1.76, "lower_mark_eV": -3.2, "upper_mark_eV": -0.7}}, "shares_within_0.3_eV_of_the_valence_band_top_percent": {"U 5f": 47, "Br 4p": 44, "Tl 6s": 7, "Tl 6p": 1, "the rest": 1}, "shares_within_0.3_eV_of_the_conduction_band_bottom_percent": {"U 5f": 84, "Br 4p": 13, "Tl 6p": 1, "the rest": 2}, "shares_of_the_highest_filled_state_percent": {"U 5f": 47, "Br 4p": 41, "Tl 6s": 10, "the rest": 1}, "shares_of_the_lowest_empty_state_percent": {"U 5f": 87, "Br 4p": 10, "Tl 6p": 1, "the rest": 2}, "other_spins_edge_below_the_valence_band_top_eV": 0.13, "other_spins_edge_above_the_conduction_band_bottom_eV": 1.01, "top_and_bottom_have_opposite_spins": false}, "structure": {"cell": {"a": 7.047, "b": 8.747, "c": 7.299, "beta": 93.06}, "sites": [["Tl", "2i", 0, 0.2352, 0], ["Cd", "1g", 0.5, 0, 0.5], ["U", "1h", 0.5, 0.5, 0.5], ["Br", "2m", 0.3063, 0, 0.1927], ["Br", "2n", 0.2883, 0.5, 0.169], ["Br", "4o", 0.266, 0.2666, 0.6283]], "relaxed_in": "r²SCAN+U (U = 1 eV on uranium)", "starting_structure": "a calculated one from the Alexandria database"}, "ground_state": {"method": "r²SCAN+U", "program": "dft", "energy_above_hull_meV_per_atom": 70, "magnetic_order": "ferromagnetic", "kind_of_order_is_decided_in_this_method": false}, "notes_on_the_results": {"notes": ["Part of Tl 6p lies far down, among the s bands, which pull its lower mark down to −13.9 eV, and can pull its centre too, which comes out at −4.22 eV, so neither is given as a value.", "Part of U 6d lies far down, among the s bands, which pull its lower mark down to −14.2 eV, and can pull its centre too, which comes out at −4.19 eV, so neither is given as a value.", "The remaining notes are on the crystal's structure and ground state.", "The magnetic order is undecided, since the lowest states are too close to rank with confidence. The spins lie 7.0 Å or more apart and hardly couple, so they would be paramagnetic at all but the lowest temperatures.", "The gap depends on the order: in r²SCAN+U and on the same k-points, another state, with opposed spins and no net moment, has a gap that is 0.06 eV wider.", "The electrons with a U may settle in several states, and this is the lowest that a search found in this cell."]}, "run_times": {"this_property": ["r²SCAN+U single point with density of states (12 atoms, 48 k-points, 448-point k-mesh for the density of states, spin-polarised): 94 s on 16 vCPUs (Intel Xeon)."]}}